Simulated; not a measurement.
{"formula": "Cs2NaRuCl6", "space_group": "P-3m1", "property": "magnetic ordering temperature, exchange couplings and magnons", "method": {"name": "r²SCAN+rVV10 fit to collinear orders' energies, with a classical Monte Carlo", "program": "The DFT code and UppASD 6.0.2", "known_error": "On insulators in our tests, it came within a quarter of the measured ordering temperature for 8 of 17, and was mostly too high."}, "notes": ["These values belong to the calculated collinear order, which may well not be the real one, and another order would have others.", "The couplings are from the energies of collinear orders, with the relaxed crystal held. 10 runs were made, in cells of up to 40 atoms. The k-meshes have 18 to 48 points. The order's distortion, which is averaged out of the structure, is left out of these runs too. It lowers the calculated order, so the model can understate that order's stability and its ordering temperature.", "The Curie–Weiss temperature is much rougher than an ordering temperature, and can have the wrong sign where couplings compete.", "With the same couplings, quantum spins S would have mean-field and Curie–Weiss temperatures (S + 1)/S times as large as these classical ones.", "The remaining notes are on the crystal's structure and ground state.", "Without a U, the gap in r²SCAN+rVV10 of a compound with moments on an open d shell can be several times too narrow.", "r²SCAN+rVV10 can choose the wrong magnetic order, or give one to a crystal that really has none."], "caution": "Some of these results are doubtful; see the notes after them.", "structure": {"cell": {"a": 7.13, "c": 6.328}, "sites": [["Cs", "2d", "1/3", "2/3", 0.2553], ["Na", "1a", 0, 0, 0], ["Ru", "1b", 0, 0, 0.5], ["Cl", "6i", 0.1595, 0.8405, 0.714]], "relaxed_in": "r²SCAN+rVV10", "starting_structure": "a calculated one, made by putting other elements into a structure from the Materials Project or the Crystallography Open Database and relaxing it with the learned potential PET-OMat"}, "values": {"neel_temperature_K": null}, "ground_state": {"method": "r²SCAN+rVV10", "program": "dft", "energy_above_hull_meV_per_atom": 5, "magnetic_order": "antiferromagnetic", "kind_of_order_is_decided_in_this_method": false}, "notes_on_the_results": {"notes": ["Those differ slightly, which adds to the error of any difference between the runs, and can by itself fail a check.", "The fit is too poor for any of the figures below to be given as a value. Such a misfit comes from couplings of more than two spins, from orbitals that are filled differently in different orders, or from longer couplings than could be fitted.", "They are fitted to E = −Σ J e·e over pairs of unit vectors, so a positive J favours parallel spins. There are 2 couplings, out to 7.1 Å, which take in those of longer bonds. Of the couplings, 1 is too small to tell from none, and taken as none. The fit misses the energies by 1.9 meV per spin, where those energies span 6.9 meV per spin. The spins are Ru 1.0 μB, by the orders' net moments.", "The chief couplings in meV, each with the first atom's number of such neighbours and how their spins lie: Ru–Ru +1.61 (2 at 6.33 Å, opposed).", "All of one atom's couplings add up to: Ru −3.22 meV. In such a sum each counts as positive where it favours this order. In the model, parallel spins lie 3.2 meV per spin below this order, with the structure held.", "Cooled in UppASD, the model ends in a spiral or canted state, 3.2 meV per spin below this order. In that state the Ru–Ru pairs at 6.33 Å that are opposed in this order have a mean cosine of +1.00. The gain is under twice what the fit misses its own energies by, so it doesn't show which state is really lower.", "In a classical Monte Carlo (UppASD) it is disordered even at a twenty-fifth of the 12 K of mean field, so no ordering temperature or magnons are given. Its couplings of over a twentieth of the strongest join the spins only into chains. The Curie–Weiss temperature is +12 K for these classical spins.", "The remaining notes are on the crystal's structure and ground state.", "The magnetic order is undecided, since the lowest states are too close to rank with confidence.", "A distortion to a lower symmetry strains the crystal by up to 0.4% and shifts atoms by up to 0.02 Å, which is averaged out in the structure that is given.", "The ground state leaves out spin–orbit coupling, which is strong on Ru, and can change or remove the moments, and with them the order and any gap."]}, "run_times": {"this_property": ["r²SCAN+rVV10 single point, 2 runs (20 atoms, 48 k-points, spin-polarised): 34 to 38 s each on 16 vCPUs (Intel Xeon).", "r²SCAN+rVV10 single point, 8 runs (spin-polarised): from 15 s (20 atoms, 36 k-points) to 54 s (40 atoms, 24 k-points) on 16 vCPUs (Intel Xeon), summing to 4.0 min.", "UppASD, classical Heisenberg Monte Carlo temperature scan with the model's ground state (2 spins and 2 couplings per cell, supercells of some thousands of spins): 18 s on 16 vCPUs (Intel Xeon).", "Together these used 88 vCPU-minutes."]}}